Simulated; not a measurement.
{"formula": "ZnMoO4", "space_group": "P2_1/c", "property": "electric field gradients and quadrupole couplings", "method": {"name": "r²SCAN", "program": "dft", "known_error": "In our tests on 74 crystals, 83 quadrupole couplings of various elements lay typically 10% from the measured ones, and within 25% four times in five, though small ones can be far off."}, "notes": ["The gradients are for atoms at rest. Vzz is the tensor's principal value of largest size. A coupling is the size of eQVzz/h, for the isotope's tabulated quadrupole moment Q (Stone, IAEA, INDC(NDS)-0833, 2021). A site's number counts its element's sites in the structure's order.", "The remaining notes are on the crystal's structure and ground state.", "In a wide-gap oxide of Ti, V, Nb, Ta, Mo or W, the gap in r²SCAN is typically 0 to 15% below the measured edge of absorption, by our tests."], "caution": "Some of these results are doubtful; see the notes after them.", "structure": {"cell": {"a": 5.243, "b": 8.404, "c": 8.27, "beta": 113.31}, "sites": [["Zn", "4e", 0.0808, 0.0358, 0.3351], ["Mo", "4e", 0.3553, 0.6967, 0.5675], ["O", "4e", 0.124, 0.6359, 0.0135], ["O", "4e", 0.251, 0.5705, 0.3807], ["O", "4e", 0.3197, 0.5979, 0.7446], ["O", "4e", 0.305, 0.23, 0.3696]], "relaxed_in": "r²SCAN", "starting_structure": "a calculated one from the Alexandria database"}, "values": {"sites": {"Zn": {"Vzz_1e21_V_per_m2": -1.52, "asymmetry": 0.84, "Vzz_axis": "at 50° to its shortest bond (to O)", "isotope": "67Zn", "quadrupole_coupling_size_MHz": 4.48, "highest_NQR_line_MHz": 1.22}, "Mo": {"Vzz_1e21_V_per_m2": 6.01, "asymmetry": 0.92, "isotope": "95Mo", "quadrupole_coupling_size_MHz": 3.2, "highest_NQR_line_MHz": 0.858}, "O1": {"Vzz_1e21_V_per_m2": -3.39, "asymmetry": 0.89, "isotope": "17O", "quadrupole_coupling_size_MHz": 2.1, "highest_NQR_line_MHz": 0.565}, "O2": {"Vzz_1e21_V_per_m2": 4.49, "asymmetry": 0.43, "isotope": "17O", "quadrupole_coupling_size_MHz": 2.78, "highest_NQR_line_MHz": 0.805}, "O3": {"Vzz_1e21_V_per_m2": 4.02, "asymmetry": 0.29, "isotope": "17O", "quadrupole_coupling_size_MHz": 2.49, "highest_NQR_line_MHz": 0.734}, "O4": {"Vzz_1e21_V_per_m2": 4.55, "asymmetry": 0.26, "isotope": "17O", "quadrupole_coupling_size_MHz": 2.82, "highest_NQR_line_MHz": 0.834}}}, "ground_state": {"method": "r²SCAN", "program": "dft", "energy_above_hull_meV_per_atom": 0, "magnetic_order": "none"}, "notes_on_the_results": {"notes": ["Where the asymmetry is near 1, Vzz's sign and axis say little.", "The remaining notes are on the crystal's structure and ground state.", "The crystal's relaxation moved far from the starting structure."]}, "run_times": {"this_property": ["r²SCAN single point with electric field gradients (24 atoms, 126 k-points): 12 s on 16 vCPUs (AMD EPYC)."]}}